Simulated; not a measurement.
{"material": "Ni(001) on LaInO₃(010) (orthorhombic perovskite structure)", "family": "metal films on oxides and halides", "design": {"metal": "Ni(001)", "substrate": "LaInO3(010)"}, "interface": "Ni(001) on LaInO₃(010) (orthorhombic perovskite structure)", "metal_structure": "fcc", "model": "A clean film on a clean face, at 0 K. It is strained to a common cell with at least six of its atoms to a layer, and never to a smaller one or a multiple of that, even where the two lattices match, so it usually meets the face at many different sites. The work of adhesion is the work to part them, or twice the metal's surface energy if that is less. The contact angle follows from it by the Young–Dupré equation.", "method": "r²SCAN+rVV10 with PAW at 450 eV, in the DFT code. The learned potential PET-MAD searched for the face's reconstruction and the film's placing, and DFT relaxed the lowest that it found, with the ceramic's lower half held and the film's outer layers rigid. There is no dipole correction. The ceramic's surface energy is that of the lowest reconstruction that PET-MAD found in short searches of the face's smallest cell and of larger ones, by r²SCAN+rVV10, with its own PAW datasets and a smooth cutoff centred on 540 eV. It was relaxed on the slab's top, and the underside's share was taken off, so that the value is for a slab with it on both faces. A longer search might lower it. Each material's crystal, the ceramic's surface energy, the metal's and an insulator's band edges were calculated once beforehand, and aren't among this design's timed runs. The crystals and edges are from the DFT code, and a surface energy whose method isn't given above is from the DFT code.", "check_against_measurements": {"summary": "The work of adhesion was compared with published wetting, mostly read at second hand (Harding 1970, Ogino 1973, Li 1992, Gladkikh 2015, and others). Nearly all is of liquid drops, whose works were divided by 0.78, the median ratio of the liquids' measured tensions to the calculated surface energies. On 46 pairs, changes were 0.73 J/m² off, against 0.84 for predicting none, but changes of substrate alone were no better than predicting none, and Fe, Co and Ni on silica came out about 1 J/m² too low. So the least change is supported only for a change of metal. A single contact angle, fitted to all pairs, does better, at 0.60. Pairs that reacted in the laboratory were left out, though some are allowed here, such as Ti on MgO. The angle was not scored, and the height and the barrier are unchecked. Three pairs that were found later, on Y₂O₃ and BaTiO₃, were missed by 0.4 to 0.6 J/m², and leave those figures nearly as they are. Only 16 of the listed crystals were compared, so the rest are unchecked, as are films of Sb, Bi and compounds.", "properties": {"work of adhesion": {"bar": "missed, with an error in a change of 0.73 J/m² where at most 0.45 was allowed, and 73% of signs right where 80% were needed", "least_change_taken_as_resolved": "0.8 J/m²"}}, "failed": {"a work of adhesion's change between two substrates": "an error in a change of 0.68 J/m², against a bar of 0.45 and 0.60 for predicting no change"}}, "warnings": ["This face is polar, so half of its outermost plane was moved to the slab's other side. A real one may be compensated otherwise.", "The pair was screened for reactions by a potential with no spin, which can miss this metal's."], "caution": "Some of these results are doubtful; see the notes after them.", "work_of_adhesion_J_per_m2": null, "work_to_part_J_per_m2": null, "work_to_part_before_sides_relax_J_per_m2": null, "work_to_part_by_PET_MAD_J_per_m2": null, "given_back_as_sides_relax_J_per_m2": null, "contact_angle_degrees": null, "metal_surface_energy_J_per_m2": 2.91, "ceramic_surface_energy_mean_of_both_faces_J_per_m2": 1.62, "first_layer_above_highest_ceramic_atom_angstrom": 1.59, "first_layer_to_nearest_ceramic_atom": {"Ni–In": {"least_angstrom": 2.4, "mean_angstrom": 2.93, "film_atoms": 17, "film_atoms_near_the_least": 9, "near_means_within_angstrom": 0.35}, "Ni–O": {"least_angstrom": 1.84, "mean_angstrom": 2.65, "film_atoms": 17, "film_atoms_near_the_least": 8, "near_means_within_angstrom": 0.35}, "Ni–La": {"least_angstrom": 3.52, "mean_angstrom": 3.92, "film_atoms": 17, "film_atoms_near_the_least": 7, "near_means_within_angstrom": 0.35}}, "in_the_top_angstrom_of_a_cell_of_the_bare_face": "1 In and 2 O, for the reconstruction under the film", "area_angstrom2": 101.8, "film_principal_strains": [0.0533, -0.0538], "angle_as_laid_between_film_shortest_in_plane_bond_and_face_shortest_repeat_degrees": 24.0, "k_mesh": [5, 2, 1], "electron_barrier_with_HSE06_edges_eV": 2.11, "ceramic_HSE06_gap_on_its_mesh_eV": 4.39, "barrier_range_over_the_middle_atoms_eV": 0.48, "barrier_definition": "The bulk's HSE06 conduction edge, lined up on the electrostatic potential at the slab's middle atoms, less the slab's r²SCAN+rVV10 Fermi level. The range is the span of those atoms' line-ups. That span is between single sites of a thin, relaxed slab, and isn't the mean's error. In 173 test designs the innermost atoms alone moved the mean by at most about 0.25 eV.", "bulk_HSE06_and_r2SCAN_edges_seconds_on_16_CPUs": 162, "crystals": ["LaInO₃ is indexed in Pnma, with a = 5.934 Å, b = 8.219 Å, c = 5.718 Å, as DFT relaxed it. It started from the Crystallography Open Database's entry 2013696, which PET-MAD relaxed first."], "structure_relaxed_by_PET_MAD": {"cell_angstrom": [[5.718, 0.0, 0.0], [0.0, 17.803, 0.0], [0.0, 0.0, 26.169]], "elements": ["In", "In", "In", "O", "O", "O", "O", "O", "O", "La", "La", "La", "La", "La", "La", "O", "O", "O", "O", "O", "O", "O", "O", "O", "O", "O", "O", "In", "In", "In", "In", "In", "In", "O", "O", "O", "O", "O", "O", "La", "La", "La", "La", "La", "La", "O", "O", "O", "O", "O", "O", "O", "O", "O", "O", "O", "O", "In", "In", "In", "Ni", "Ni", "Ni", "Ni", "Ni", "Ni", "Ni", "Ni", "Ni", "Ni", "Ni", "Ni", "Ni", "Ni", "Ni", "Ni", "Ni", "Ni", "Ni", "Ni", "Ni", "Ni", "Ni", "Ni", "Ni", "Ni", "Ni", "Ni", "Ni", "Ni", "Ni", "Ni", "Ni", "Ni", "Ni", "Ni", "Ni", "Ni", "Ni", "Ni", "Ni", "Ni", "Ni", "Ni", "Ni", "Ni", "Ni", "Ni", "Ni", "Ni", "Ni", "Ni", "Ni", "Ni", "Ni", "Ni", "Ni", "Ni", "Ni", "Ni", "Ni", "Ni", "Ni", "Ni", "Ni", "Ni", "Ni", "Ni"], "positions_angstrom": [[3.535, 3.73, 5.789], [3.535, 9.665, 5.789], [3.535, 15.599, 5.789], [3.12, 2.696, 7.614], [3.12, 8.63, 7.614], [3.12, 14.564, 7.614], [2.039, 4.928, 6.156], [2.039, 10.862, 6.156], [2.039, 16.796, 6.156], [2.913, 0.349, 7.884], [2.913, 6.284, 7.884], [2.913, 12.218, 7.884], [0.484, 3.444, 7.538], [0.484, 9.379, 7.538], [0.484, 15.313, 7.538], [5.253, 2.926, 5.5], [5.253, 8.86, 5.5], [5.253, 14.795, 5.5], [5.035, 5.474, 7.747], [5.035, 11.408, 7.747], [5.035, 17.343, 7.747], [1.74, 4.758, 9.297], [1.74, 10.692, 9.297], [1.74, 16.626, 9.297], [1.119, 1.79, 9.297], [1.119, 7.725, 9.297], [1.119, 13.659, 9.297], [2.857, 2.963, 9.864], [2.857, 8.9, 9.835], [2.837, 14.834, 9.861], [0.009, -0.002, 9.779], [0.018, 5.914, 9.769], [0.022, 11.858, 9.76], [3.964, 1.159, 10.321], [3.959, 7.057, 10.235], [3.975, 13.032, 10.279], [4.565, 4.169, 10.481], [4.569, 10.108, 10.377], [4.539, 16.067, 10.442], [3.04, 5.545, 11.954], [3.089, 11.382, 11.966], [3.051, 17.343, 11.981], [5.708, 2.707, 11.936], [5.678, 8.564, 11.817], [5.623, 14.47, 11.857], [2.14, 3.317, 11.86], [2.161, 9.204, 11.824], [2.081, 15.258, 11.827], [0.687, 0.36, 11.848], [0.755, 6.127, 11.828], [0.797, 12.157, 11.784], [4.802, 4.128, 13.82], [4.758, 10.104, 13.396], [4.735, 15.961, 13.477], [3.922, 0.994, 13.906], [4.289, 7.086, 13.314], [4.19, 12.93, 13.492], [5.986, 17.621, 13.799], [6.024, 5.907, 13.887], [6.002, 11.781, 13.754], [4.632, 10.112, 15.255], [2.476, 9.273, 15.548], [6.114, 8.266, 15.534], [3.921, 12.61, 15.311], [7.491, 11.486, 15.628], [5.04, 15.564, 15.304], [2.799, 14.634, 15.538], [6.334, 13.6, 15.57], [4.008, 17.753, 15.487], [7.542, 16.733, 15.592], [5.471, 20.957, 15.348], [3.218, 19.932, 15.282], [6.722, 18.993, 15.643], [4.038, 22.877, 15.372], [1.924, 21.931, 15.433], [4.0, 25.349, 15.051], [7.719, 24.335, 15.424], [6.541, 9.912, 17.189], [4.239, 8.809, 17.185], [1.905, 7.82, 17.312], [5.558, 11.985, 17.137], [3.33, 10.948, 17.202], [6.87, 15.164, 17.224], [4.574, 14.106, 17.183], [2.273, 13.072, 17.246], [5.827, 17.243, 17.154], [3.548, 16.199, 17.21], [7.262, 20.464, 17.248], [4.908, 19.372, 17.165], [2.558, 18.334, 17.267], [6.165, 22.497, 17.16], [3.824, 21.385, 17.184], [5.216, 24.535, 17.122], [2.91, 23.501, 17.301], [4.902, 10.438, 18.936], [2.548, 9.391, 18.936], [5.911, 8.344, 18.936], [3.893, 12.533, 18.936], [7.256, 11.486, 18.936], [5.238, 15.674, 18.936], [2.884, 14.627, 18.936], [6.248, 13.58, 18.936], [4.23, 17.769, 18.936], [7.593, 16.722, 18.936], [5.575, 20.911, 18.936], [3.22, 19.863, 18.936], [6.584, 18.816, 18.936], [4.566, 23.005, 18.936], [2.212, 21.958, 18.936], [3.557, 25.1, 18.936], [6.92, 24.052, 18.936], [6.584, 9.915, 20.67], [4.23, 8.868, 20.67], [1.875, 7.82, 20.67], [5.575, 12.009, 20.67], [3.22, 10.962, 20.67], [6.92, 15.151, 20.67], [4.566, 14.104, 20.67], [2.212, 13.056, 20.67], [5.911, 17.245, 20.67], [3.557, 16.198, 20.67], [7.256, 20.387, 20.67], [4.902, 19.34, 20.67], [2.548, 18.293, 20.67], [6.248, 22.482, 20.67], [3.893, 21.434, 20.67], [5.238, 24.576, 20.67], [2.884, 23.529, 20.67]]}, "structure_relaxed_by_DFT": {"cell_angstrom": [[5.718, 0.0, 0.0], [0.0, 17.803, 0.0], [0.0, 0.0, 26.169]], "elements": ["In", "In", "In", "O", "O", "O", "O", "O", "O", "La", "La", "La", "La", "La", "La", "O", "O", "O", "O", "O", "O", "O", "O", "O", "O", "O", "O", "In", "In", "In", "In", "In", "In", "O", "O", "O", "O", "O", "O", "La", "La", "La", "La", "La", "La", "O", "O", "O", "O", "O", "O", "O", "O", "O", "O", "O", "O", "In", "In", "In", "Ni", "Ni", "Ni", "Ni", "Ni", "Ni", "Ni", "Ni", "Ni", "Ni", "Ni", "Ni", "Ni", "Ni", "Ni", "Ni", "Ni", "Ni", "Ni", "Ni", "Ni", "Ni", "Ni", "Ni", "Ni", "Ni", "Ni", "Ni", "Ni", "Ni", "Ni", "Ni", "Ni", "Ni", "Ni", "Ni", "Ni", "Ni", "Ni", "Ni", "Ni", "Ni", "Ni", "Ni", "Ni", "Ni", "Ni", "Ni", "Ni", "Ni", "Ni", "Ni", "Ni", "Ni", "Ni", "Ni", "Ni", "Ni", "Ni", "Ni", "Ni", "Ni", "Ni", "Ni", "Ni", "Ni", "Ni", "Ni"], "positions_angstrom": [[3.535, 3.73, 5.789], [3.535, 9.665, 5.789], [3.535, 15.599, 5.789], [3.12, 2.696, 7.614], [3.12, 8.63, 7.614], [3.12, 14.564, 7.614], [2.039, 4.928, 6.156], [2.039, 10.862, 6.156], [2.039, 16.796, 6.156], [2.913, 0.349, 7.884], [2.913, 6.284, 7.884], [2.913, 12.218, 7.884], [0.484, 3.444, 7.538], [0.484, 9.379, 7.538], [0.484, 15.313, 7.538], [5.253, 2.926, 5.5], [5.253, 8.86, 5.5], [5.253, 14.795, 5.5], [5.035, 5.474, 7.747], [5.035, 11.408, 7.747], [5.035, 17.343, 7.747], [1.74, 4.758, 9.297], [1.74, 10.692, 9.297], [1.74, 16.626, 9.297], [1.119, 1.79, 9.297], [1.119, 7.725, 9.297], [1.119, 13.659, 9.297], [2.861, 2.961, 9.847], [2.863, 8.91, 9.821], [2.829, 14.842, 9.862], [0.01, -0.0, 9.765], [0.024, 5.922, 9.745], [0.023, 11.87, 9.749], [3.976, 1.17, 10.325], [3.972, 7.077, 10.215], [3.981, 13.052, 10.292], [4.569, 4.176, 10.443], [4.566, 10.127, 10.357], [4.531, 16.083, 10.44], [3.061, 5.553, 11.884], [3.085, 11.404, 11.935], [3.049, 17.374, 11.97], [5.714, 2.718, 11.896], [5.693, 8.588, 11.779], [5.608, 14.501, 11.855], [2.146, 3.326, 11.844], [2.159, 9.229, 11.812], [2.054, 15.283, 11.829], [0.706, 0.368, 11.825], [0.791, 6.138, 11.778], [0.803, 12.177, 11.773], [4.833, 4.129, 13.811], [4.752, 10.108, 13.362], [4.681, 15.994, 13.488], [3.978, 1.024, 13.862], [4.341, 7.057, 13.252], [4.182, 12.953, 13.493], [5.964, 17.626, 13.753], [6.062, 5.878, 13.815], [5.969, 11.782, 13.724], [4.614, 10.102, 15.257], [2.456, 9.238, 15.596], [6.055, 8.237, 15.621], [3.878, 12.563, 15.341], [7.404, 11.438, 15.651], [5.139, 15.569, 15.343], [2.813, 14.633, 15.517], [6.32, 13.55, 15.612], [4.009, 17.744, 15.486], [7.5, 16.724, 15.615], [5.512, 20.949, 15.382], [3.141, 19.922, 15.269], [6.65, 18.921, 15.682], [4.077, 22.921, 15.398], [1.96, 21.973, 15.5], [3.973, 25.374, 14.979], [7.687, 24.349, 15.456], [6.527, 9.882, 17.237], [4.219, 8.811, 17.225], [1.885, 7.803, 17.353], [5.527, 11.953, 17.17], [3.291, 10.939, 17.222], [6.864, 15.136, 17.238], [4.546, 14.085, 17.203], [2.271, 13.062, 17.243], [5.794, 17.213, 17.202], [3.512, 16.174, 17.219], [7.259, 20.426, 17.245], [4.863, 19.352, 17.198], [2.548, 18.31, 17.274], [6.146, 22.471, 17.199], [3.819, 21.392, 17.206], [5.149, 24.504, 17.171], [2.882, 23.494, 17.336], [4.877, 10.418, 18.984], [2.523, 9.371, 18.984], [5.886, 8.324, 18.984], [3.868, 12.513, 18.984], [7.231, 11.466, 18.984], [5.213, 15.654, 18.984], [2.859, 14.607, 18.984], [6.222, 13.56, 18.984], [4.204, 17.749, 18.984], [7.568, 16.702, 18.984], [5.55, 20.891, 18.984], [3.195, 19.843, 18.984], [6.559, 18.796, 18.984], [4.541, 22.985, 18.984], [2.186, 21.938, 18.984], [3.532, 25.08, 18.984], [6.895, 24.032, 18.984], [6.559, 9.895, 20.718], [4.204, 8.848, 20.718], [1.85, 7.8, 20.718], [5.55, 11.989, 20.718], [3.195, 10.942, 20.718], [6.895, 15.131, 20.718], [4.541, 14.084, 20.718], [2.186, 13.036, 20.718], [5.886, 17.225, 20.718], [3.532, 16.178, 20.718], [7.231, 20.367, 20.718], [4.877, 19.32, 20.718], [2.523, 18.273, 20.718], [6.222, 22.462, 20.718], [3.868, 21.414, 20.718], [5.213, 24.556, 20.718], [2.859, 23.509, 20.718]]}, "notes_on_the_results": {"warnings": ["The film wasn't laid on the reconstruction whose surface energy is given, but on a costlier one. On the lower one its height, its structure and any barrier could differ a good deal."], "why_null": "Values of work_of_adhesion_J_per_m2, work_to_part_J_per_m2, work_to_part_before_sides_relax_J_per_m2, work_to_part_by_PET_MAD_J_per_m2, given_back_as_sides_relax_J_per_m2 and contact_angle_degrees that aren't known to be sound are left out."}, "run_times": ["search of a film's placings with PET-MAD (128 atoms): 165 s on 16 vCPUs (AMD EPYC).", "r²SCAN+rVV10 relaxation of a slab (128 atoms): 702 s on 60 vCPUs (Intel Xeon).", "r²SCAN+rVV10 relaxation of a slab, 5 runs (60 to 68 atoms): 71 to 5,032 s each on 16 vCPUs (AMD EPYC, Intel Xeon).", "r²SCAN+rVV10 levels of a slab (128 atoms): 262 s on 60 vCPUs (Intel Xeon)."]}